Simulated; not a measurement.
{"formula": "Y3Sc3In2", "space_group": "Pmmm", "property": "a calculation that gave no result", "of": {"calculation": "magnetocrystalline anisotropy", "settings": {"functional": "r2SCAN", "self-consistent": false}}, "method": {"name": "magnetocrystalline anisotropy, for the crystal as relaxed in r²SCAN", "program": "dft"}, "notes": ["The remaining notes are on the crystal's structure and ground state.", "r²SCAN can give a metal moments that are too large, or that the real one lacks, and can choose the wrong order."], "structure": {"cell": {"a": 4.739, "b": 4.725, "c": 9.321}, "sites": [["Y", "1a", 0, 0, 0], ["Y", "1c", 0, 0, 0.5], ["Y", "1f", 0.5, 0.5, 0], ["Sc", "1h", 0.5, 0.5, 0.5], ["Sc", "2s", 0.5, 0, 0.2581], ["In", "2r", 0, 0.5, 0.2543]], "relaxed_in": "r²SCAN", "starting_structure": "a calculated one from the Alexandria database"}, "ground_state": {"method": "r²SCAN", "program": "dft", "energy_above_hull_meV_per_atom": 45, "magnetic_order": "ferromagnetic"}, "notes_on_the_results": {"notes": ["The anisotropy is not settled, since the spins' response to spin–orbit coupling could not be solved."]}, "run_times": {"this_calculation": ["r²SCAN single point with force-theorem magnetic anisotropy, stopped by an error (8 atoms, 216 k-points, spin-polarised): 36 s on 16 vCPUs (AMD EPYC)."]}}